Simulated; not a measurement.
{"formula": "HfRhIrSn", "space_group": "I-4m2", "property": "plasma frequency and Fermi velocity", "method": {"name": "r²SCAN", "program": "The DFT code and BoltzTraP2 26.3.1", "known_error": "In our tests on 28 metals, its plasma frequencies missed the measured ones by 13% in the median and were mostly too high, most of all in the magnets Fe and FeSn, at 1.7 and 2.6 times the measured."}, "notes": ["BoltzTraP2 interpolated the bands from 1881 irreducible k-points. The sums over the Fermi surface are at 300 K, without spin–orbit coupling. The plasma frequency is Drude's, unscreened. All electrons are taken to have one mean free path λ, which isn't calculated. Correlations that make electrons heavier are left out."], "values": {"plasma_frequency_eV": 2.14, "rms_fermi_velocity_1e5_m_per_s": 4.43, "resistivity_times_mean_free_path_1e-16_ohm_m2": 52.7, "lowest_plasma_frequency_eV": 1.51, "highest_plasma_frequency_eV": 3.02, "resistivity_times_mean_free_path_along_best_axis_1e-16_ohm_m2": 31.9, "resistivity_times_mean_free_path_along_worst_axis_1e-16_ohm_m2": 78.1}, "structure": {"cell": {"a": 4.227, "c": 7.515}, "sites": [["Hf", "2a", 0, 0, 0], ["Rh", "2c", 0, 0.5, 0.25], ["Ir", "2d", 0, 0.5, 0.75], ["Sn", "2b", 0, 0, 0.5]], "relaxed_in": "r²SCAN", "starting_structure": "a calculated one from the Alexandria database"}, "ground_state": {"method": "r²SCAN", "program": "dft", "energy_above_hull_meV_per_atom": 52, "magnetic_order": "none"}, "notes_on_the_results": {"notes": ["The plasma frequency is 1.51 eV in the ab plane and 3.02 along c, with a root mean square of 2.14. On their own k-mesh, these sums have 0.15 states per eV and atom at the Fermi level.", "The resistivity times λ is 78.1 × 10⁻¹⁶ Ω m² in the ab plane and 31.9 along c, with a harmonic mean of 52.7."]}, "run_times": {"this_property": ["r²SCAN single point with band energies, 6 runs (4 atoms, 9×9×9 k-mesh): from 12 s (bands at 105 k-points) to 28 s (bands at 657 k-points) on 4 vCPUs (AMD EPYC), summing to 2.2 min.", "r²SCAN single point with band energies (4 atoms, 9×9×9 k-mesh, bands at 1,881 k-points): 17 s on 16 vCPUs (AMD EPYC).", "BoltzTraP2, band interpolation and Boltzmann transport, 4 runs (4 atoms, 5 bands): from 7 s (657 irreducible k-points) to 27 s (1,881 irreducible k-points) on 4 vCPUs (AMD EPYC), summing to 56 s.", "Together these used 17 vCPU-minutes."]}}